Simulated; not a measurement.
{"formula": "Mg3ZnGa3", "space_group": "C2/m", "property": "orbital make-up of the electronic states", "method": {"name": "r²SCAN, with Löwdin's projections of the states", "program": "our DFT code", "known_error": "In our tests on 61 crystals, our DFT code and VASP agreed within 0.05 eV on a centre and 1 point on a share nine times in ten, but another choice of orbitals often changes a share by 10 to 60% of itself, and typically moves a centre by 0.1 eV, or by 0.3 for an early metal's d and 0.7 for a metal's p."}, "notes": ["Our DFT code projects the states on free atoms' orbitals, made orthogonal by Löwdin's method, and our own script averages over energy, so counts and shares are approximate.", "A shell's centre is the mean energy of the middle 80% of its filled states, over all its element's atoms, and its marks are the means around their 10% and 90% points. Its count includes its share of the bonds, so a formally empty shell has one too.", "In our tests against measurement (in arXiv:1505.05245 and arXiv:2007.11150), r²SCAN put the d states of Zn and Cd 1.6 to 3.2 eV too high.", "Energies are from the Fermi level, and states are counted down to −17 eV. A shell may have gaps between its marks, so its centre is a mean and needn't be a level. Weight in a distant band can pull a mark far out, and the centre too.", "Densities of states are of both spins, and are converged to about 5%, except beside narrow peaks and in dips. Those at the Fermi level are averaged over about 0.1 eV, so beside a steep edge they take in its tail.", "The rest of the states lies in shells that aren't named, such as most elements' outer s, or in no orbital, as between the atoms. Most metals' empty p shells aren't projected on, so their neighbours' counts and shares take in part of that weight."], "values": {"filled_shells": {"Zn 3d": {"electrons_per_atom": 9.9, "centre_eV": -7.85, "lower_mark_eV": -8.1, "upper_mark_eV": -7.6}, "Ga 4s": {"electrons_per_atom": 1.5, "centre_eV": -6.45, "lower_mark_eV": -9.3, "upper_mark_eV": -2.1}, "Ga 4p": {"electrons_per_atom": 3.1, "centre_eV": -2.89, "lower_mark_eV": -7.0, "upper_mark_eV": -0.6}}, "states_at_the_fermi_level_per_eV_per_atom": 0.28, "mean_states_per_eV_per_atom_in_ranges_from_the_fermi_level": {"−1.5 to 0 eV": 0.35, "−0.3 to 0 eV": 0.31, "0 to 0.3 eV": 0.27, "0 to 1.5 eV": 0.28}, "shares_at_the_fermi_level_percent": {"Ga 4p": 71, "Ga 4s": 7, "Zn 3d": 1, "the rest": 21}, "states_at_the_fermi_level_per_eV_per_atom_of_its_element": {"Zn 3d": 0.012, "Ga 4s": 0.044, "Ga 4p": 0.46}}, "structure": {"cell": {"a": 9.743, "b": 4.146, "c": 13.777, "beta": 107.99}, "sites": [["Mg", "4i", 0.0215, 0, 0.3737], ["Mg", "4i", 0.1063, 0, 0.9245], ["Mg", "4i", 0.2334, 0, 0.2264], ["Zn", "4i", 0.2669, 0, 0.6172], ["Ga", "4i", 0.3642, 0, 0.4559], ["Ga", "4i", 0.3878, 0, 0.9233], ["Ga", "4i", 0.4836, 0, 0.7728]], "relaxed_in": "r²SCAN", "starting_structure": "a calculated one from the Alexandria database"}, "ground_state": {"method": "r²SCAN", "program": "our DFT code", "energy_above_hull_meV_per_atom": 26, "magnetic_order": "none"}, "notes_on_the_results": {"notes": ["Within 1.5 eV of the Fermi level the density of states, per eV and atom and averaged over about 0.1 eV, is highest (0.41) at the lower end of that range. Within 1.5 eV of the Fermi level it is lowest (0.25) at +0.40 eV."]}, "run_times": {"this_property": ["Our DFT code, r²SCAN single point with density of states (14 atoms, 10×10×10 k-mesh, 17×17×17 k-mesh for the density of states): 3.1 min on 16 vCPUs (AMD EPYC)."]}}